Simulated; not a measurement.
{"material": "amorphous SiO₂/largely crystalline HfO₂ with an oxide layer of 50% C and 50% Sr", "family": "dipole layers between amorphous silica and largely crystalline hafnia", "design": {"dopant": "C", "codopant": "Sr", "share": 50}, "added_cations_1e14_per_cm2": {"C": 3.63, "Sr": 3.63}, "method": "Learned potentials made this structure. NEP89 quenched the two films, and PET-MAD relaxed them, and then, with every mass set to 25 u, melted the middle of the stack at 5000 K, held it at 3200 K for 4.5 ps, cooled it to 1400 K in 9 ps and then to 100 K, and relaxed it. r²SCAN at 500 eV (PAW, Γ point, dipole correction) then relaxed it for up to 12 steps, towards 0.12 eV/Å. Atoms tagged 0 stayed where the potentials put them, and those tagged 2 moved as one body. The undoped stacks' and crystalline oxides' values were calculated beforehand in the DFT code, with the same PAW files. A threshold shift is the vacuum step of a blank, which is the same stack with a layer of HfO₂, less this stack's. In trials with C alone, no chain of bonds joined the silica to the hafnia in 12 of 16 cells. The shift of such a cell is that of two separate faces with the oxide between them, and not of a bonded gate stack. About half of the carbon was free CO₂.", "check_against_measurements": "This method missed its check: for six elements, differences between mean shifts were 0.32 V off, where 0.25 was allowed and predicting no change gives 0.44. That supports a large change's direction, and not its size. The other quantities are unchecked. No measured shift was compared for C. Measured with Sr alone, in other stacks: the most negative of five caps of unknown dose (Kirsch et al., Applied Physics Letters, 2008), whose shifts were 0.25 to 0.6 V in size (Sivasubramani et al., VLSI Symposium 2007).", "limits": "There is no silicon channel, gate metal or fixed charge, and the layer was put at the interface by hand. The potentials have no explicit long-range electrostatics. PET-MAD's energies favour large dipoles more than r²SCAN's do, so it probably exaggerates differences between layers. The slab's free faces can set its gap. The melt's height is fixed by an assumed volume for each oxide, which the added thickness mostly repeats.", "note": "This is one small glass. Its step scatters from glass to glass by 0.6 to 1.2 V, depending on the layer, so only the mean of many is a prediction. A state's shares are as the DFT code divides it among the atoms, and another division would give other shares.", "zero_of_the_shifts": "The blank only adds HfO₂ to HfO₂, which should shift nothing, yet its vacuum step lies 0.26 ± 0.05 V from that of the stack with no layer, for an unknown cause. So the zero of these shifts is unsure by about that much, and those from the blank were mostly more negative than the measured ones.", "threshold_shift_of_all_cells_V": {"mean": -0.908, "standard_error": 0.102, "cells": 125, "mean_from_the_stack_with_no_layer": -0.639}, "r2SCAN": {"vacuum_step_hafnia_less_silica_eV": -0.385, "slab_gap_eV": 3.95, "highest_filled_state_shares": {"O": 0.93, "Si": 0.0, "Hf": 0.03, "C": 0.01, "Sr": 0.02}, "lowest_empty_state_shares": {"O": 0.67, "Si": 0.19, "Hf": 0.05, "C": 0.01, "Sr": 0.08}, "threshold_shift_V": -0.613, "largest_force_left_eV_per_angstrom": 0.095, "dopants": {"C": {"effective_coordination_number": 2.83, "oxygen_bond_angstrom": 1.277, "share_of_its_oxygens_on_Si": 0.0, "share_of_its_oxygens_on_Hf": 0.45}, "Sr": {"effective_coordination_number": 5.31, "oxygen_bond_angstrom": 2.518, "share_of_its_oxygens_on_Si": 0.25, "share_of_its_oxygens_on_Hf": 0.5}}, "Si_O_Si_bridges": 47, "oxygens_on_one_Si": 2, "O_O_bonds": 0}, "structure_from_the_learned_potentials": {"cell_angstrom": [10.5, 10.5, 30.0], "elements": "O O Si Si Si Si O Si O O O Si O O O O O O O O Si Si Si Si O O O O O O O Si O O O O O O Si O Si O O O Si Si Si Si O O Si Si Si O O O Si O O O O O O Si Si Si O O O O O O Hf O O O Hf O Hf O O Hf Hf O Hf O O O O Hf O Hf Hf O O O O O O O O O O O O O O O O Hf O O Hf Hf O Hf O O O O Hf Hf Hf O Hf Hf Hf Hf O O O O O O Hf O O O O Hf Hf O O Hf C O O O Sr Sr C O O C O O O Sr O Sr O O O C", "tags": "01000011111001110101001001000010001001101101101111101111101100010011000011211122222122212221112211222121211111121222211212121221121122211211212111111111111111111111", "positions_angstrom": [[1.488, 1.186, 7.08], [3.73, 1.532, 9.956], [5.208, 3.607, 6.424], [2.001, 6.512, 8.645], [0.108, 1.765, 7.774], [2.524, 10.424, 6.854], [10.346, 3.409, 11.402], [9.665, 10.341, 13.264], [3.643, 3.273, 11.9], [3.748, 0.571, 12.403], [6.672, 2.033, 12.121], [10.142, 4.735, 8.074], [2.964, 9.984, 8.373], [7.347, 7.801, 10.81], [4.688, 9.624, 10.363], [8.123, 0.319, 13.53], [0.076, 7.246, 5.28], [9.76, 8.61, 10.308], [6.92, 10.474, 6.292], [5.941, 9.88, 12.697], [5.449, 0.636, 6.626], [6.545, 5.991, 6.565], [4.202, 4.754, 11.674], [3.738, 6.014, 6.289], [5.057, 3.62, 8.04], [6.568, 3.718, 10.058], [7.717, 6.801, 5.809], [5.443, 2.107, 5.947], [2.614, 6.814, 5.456], [1.752, 9.341, 5.922], [2.403, 7.158, 10.068], [5.653, 4.68, 9.103], [9.348, 0.839, 7.265], [1.266, 7.563, 7.648], [7.7, 10.432, 10.843], [9.539, 5.99, 7.254], [3.376, 6.123, 7.874], [3.731, 8.341, 12.313], [9.44, 4.692, 11.034], [9.103, 8.836, 6.395], [4.518, 9.71, 11.969], [0.126, 1.685, 9.406], [10.342, 3.314, 7.294], [5.55, 8.905, 17.436], [6.754, 3.58, 11.649], [9.23, 7.217, 6.209], [3.232, 1.789, 11.464], [7.126, 0.44, 12.261], [4.507, 5.199, 10.141], [9.212, 4.622, 9.43], [0.199, 1.86, 11.023], [4.172, 0.146, 9.251], [2.662, 7.289, 11.661], [8.114, 4.415, 11.965], [9.84, 6.197, 11.579], [1.234, 7.82, 12.209], [10.185, 7.822, 11.657], [7.96, 9.428, 8.489], [1.677, 1.688, 11.549], [9.976, 0.708, 11.89], [6.523, 4.466, 5.998], [3.907, 4.44, 5.861], [3.986, 0.092, 6.106], [8.1, 9.001, 10.081], [1.427, 7.761, 6.032], [8.323, 10.082, 7.063], [5.685, 4.622, 12.392], [3.182, 5.86, 12.252], [5.176, 6.732, 6.098], [1.083, 5.178, 8.685], [6.45, 5.825, 8.216], [5.37, 0.556, 8.246], [9.263, 9.757, 19.554], [5.746, 5.724, 21.052], [7.485, 4.341, 22.898], [0.534, 5.792, 19.151], [5.921, 9.86, 19.299], [0.483, 3.298, 18.879], [7.486, 8.122, 24.276], [0.49, 6.875, 22.695], [3.985, 4.347, 22.907], [5.736, 5.458, 23.181], [3.983, 8.125, 24.282], [9.179, 5.754, 20.979], [5.736, 0.214, 23.189], [0.485, 4.346, 22.907], [9.235, 1.576, 24.669], [5.712, 3.022, 20.83], [2.234, 1.581, 24.677], [3.985, 2.877, 24.3], [5.735, 1.578, 24.667], [0.56, 7.203, 20.538], [7.512, 7.15, 20.595], [2.16, 0.536, 20.881], [2.235, 9.273, 24.713], [2.235, 4.026, 24.72], [1.818, 6.403, 16.108], [9.232, 0.534, 21.113], [9.232, 4.021, 24.718], [0.488, 9.6, 22.897], [3.978, 1.628, 22.714], [0.372, 8.627, 18.967], [2.234, 6.831, 24.66], [7.694, 8.545, 18.973], [7.484, 1.623, 22.712], [5.636, 8.262, 20.5], [0.24, 0.669, 19.01], [3.991, 3.243, 19.034], [7.392, 5.867, 19.088], [5.675, 4.467, 19.356], [7.563, 0.569, 19.084], [3.973, 6.876, 22.696], [9.242, 4.544, 19.274], [0.487, 8.123, 24.282], [5.737, 9.269, 24.708], [2.235, 0.219, 23.194], [7.485, 9.596, 22.89], [5.802, 0.504, 21.047], [5.488, 5.139, 17.05], [3.984, 9.6, 22.897], [2.096, 9.904, 18.952], [0.485, 2.876, 24.301], [3.964, 1.833, 20.54], [9.236, 6.826, 24.649], [0.483, 1.952, 20.568], [9.235, 5.457, 23.181], [2.235, 5.463, 23.186], [2.242, 4.496, 19.327], [2.216, 3.059, 20.79], [5.738, 4.023, 24.719], [2.468, 4.503, 17.105], [4.096, 0.323, 19.126], [5.733, 6.829, 24.647], [0.487, 1.628, 22.714], [7.485, 2.874, 24.297], [2.237, 5.754, 21.067], [9.254, 3.066, 20.766], [9.234, 9.266, 24.707], [2.36, 8.285, 20.48], [7.486, 1.989, 20.581], [9.237, 0.213, 23.19], [1.902, 10.498, 17.106], [7.484, 6.87, 22.693], [3.944, 7.082, 20.623], [5.085, 5.592, 15.945], [3.951, 5.786, 19.146], [4.004, 8.671, 15.866], [9.11, 5.136, 17.215], [0.547, 1.934, 16.699], [1.641, 8.839, 15.434], [4.301, 8.68, 17.069], [3.789, 5.564, 15.543], [9.475, 8.67, 12.888], [9.336, 4.94, 15.919], [0.139, 0.025, 14.489], [7.452, 3.381, 19.017], [5.849, 6.164, 15.116], [7.341, 6.707, 13.021], [9.277, 8.282, 20.949], [7.418, 6.962, 16.982], [3.463, 8.435, 18.037], [8.866, 5.864, 15.137], [9.937, 3.908, 15.545], [2.6, 5.496, 16.35]]}, "structure_after_r2SCAN": {"cell_angstrom": [10.5, 10.5, 30.0], "elements": "O O Si Si Si Si O Si O O O Si O O O O O O O O Si Si Si Si O O O O O O O Si O O O O O O Si O Si O O O Si Si Si Si O O Si Si Si O O O Si O O O O O O Si Si Si O O O O O O Hf O O O Hf O Hf O O Hf Hf O Hf O O O O Hf O Hf Hf O O O O O O O O O O O O O O O O Hf O O Hf Hf O Hf O O O O Hf Hf Hf O Hf Hf Hf Hf O O O O O O Hf O O O O Hf Hf O O Hf C O O O Sr Sr C O O C O O O Sr O Sr O O O C", "tags": "01000011111001110101001001000010001001101101101111101111101100010011000011211122222122212221112211222121211111121222211212121221121122211211212111111111111111111111", "positions_angstrom": [[1.488, 1.186, 7.08], [3.72, 1.522, 9.968], [5.208, 3.607, 6.424], [2.001, 6.512, 8.645], [0.108, 1.765, 7.774], [2.524, 10.424, 6.854], [10.541, 3.579, 11.35], [9.615, 10.526, 13.197], [3.607, 3.228, 11.923], [3.725, 0.516, 12.407], [6.626, 2.014, 12.065], [10.142, 4.735, 8.074], [2.964, 9.984, 8.373], [7.332, 7.799, 10.659], [4.679, 9.622, 10.359], [8.051, 0.35, 13.529], [0.076, 7.246, 5.28], [9.773, 8.673, 10.292], [6.92, 10.474, 6.292], [5.939, 9.838, 12.668], [5.449, 0.636, 6.626], [6.545, 5.991, 6.565], [4.184, 4.7, 11.673], [3.738, 6.014, 6.289], [5.057, 3.62, 8.04], [6.596, 3.73, 10.029], [7.717, 6.801, 5.809], [5.443, 2.107, 5.947], [2.614, 6.814, 5.456], [1.752, 9.341, 5.922], [2.397, 7.147, 10.063], [5.653, 4.68, 9.103], [9.348, 0.839, 7.265], [1.266, 7.563, 7.648], [7.69, 10.422, 10.838], [9.539, 5.99, 7.254], [3.376, 6.123, 7.874], [3.762, 8.266, 12.264], [9.481, 4.758, 11.023], [9.103, 8.836, 6.395], [4.506, 9.662, 11.97], [0.132, 1.749, 9.4], [10.342, 3.314, 7.294], [5.497, 9.414, 16.861], [6.778, 3.556, 11.616], [9.23, 7.217, 6.209], [3.212, 1.739, 11.48], [7.085, 0.431, 12.238], [4.499, 5.163, 10.143], [9.208, 4.64, 9.424], [0.218, 1.99, 11.005], [4.172, 0.146, 9.251], [2.653, 7.247, 11.662], [8.165, 4.347, 11.923], [9.782, 6.291, 11.536], [1.241, 7.827, 12.188], [10.201, 7.906, 11.656], [7.96, 9.428, 8.489], [1.65, 1.598, 11.554], [9.806, 0.987, 11.864], [6.523, 4.466, 5.998], [3.907, 4.44, 5.861], [3.986, 0.092, 6.106], [8.12, 9.024, 10.056], [1.427, 7.761, 6.032], [8.323, 10.082, 7.063], [5.688, 4.576, 12.358], [3.129, 5.791, 12.209], [5.176, 6.732, 6.098], [1.083, 5.178, 8.685], [6.45, 5.825, 8.216], [5.37, 0.556, 8.246], [9.287, 10.366, 18.914], [5.752, 6.368, 20.427], [7.504, 4.999, 22.275], [0.564, 6.389, 18.514], [5.945, 10.468, 18.671], [0.489, 3.885, 18.304], [7.505, 8.78, 23.654], [0.51, 7.533, 22.073], [4.005, 5.005, 22.285], [5.755, 6.116, 22.558], [4.003, 8.783, 23.66], [9.211, 6.398, 20.35], [5.755, 0.871, 22.567], [0.505, 5.004, 22.284], [9.254, 2.234, 24.047], [5.744, 3.638, 20.25], [2.254, 2.239, 24.054], [4.004, 3.535, 23.678], [5.755, 2.236, 24.045], [0.565, 7.805, 19.902], [7.521, 7.771, 19.97], [2.192, 1.166, 20.298], [2.255, 9.931, 24.091], [2.255, 4.683, 24.098], [1.858, 6.656, 15.401], [9.25, 1.157, 20.478], [9.251, 4.679, 24.096], [0.507, 10.258, 22.275], [3.997, 2.286, 22.091], [0.39, 9.205, 18.268], [2.253, 7.489, 24.038], [7.708, 9.148, 18.333], [7.503, 2.281, 22.089], [5.644, 8.88, 19.86], [0.292, 1.254, 18.424], [4.023, 3.826, 18.459], [7.408, 6.47, 18.479], [5.7, 5.057, 18.777], [7.591, 1.169, 18.457], [3.993, 7.534, 22.074], [9.265, 5.13, 18.69], [0.507, 8.781, 23.659], [5.757, 9.927, 24.086], [2.255, 0.877, 22.572], [7.505, 10.254, 22.268], [5.842, 1.123, 20.416], [5.511, 5.545, 16.538], [4.003, 10.258, 22.275], [2.143, 10.53, 18.436], [0.504, 3.534, 23.679], [4.004, 2.442, 19.945], [9.256, 7.484, 24.026], [0.494, 2.569, 19.972], [9.255, 6.115, 22.558], [2.254, 6.121, 22.563], [2.259, 5.072, 18.739], [2.234, 3.673, 20.2], [5.758, 4.681, 24.097], [2.452, 4.812, 16.518], [4.127, 0.908, 18.547], [5.753, 7.487, 24.025], [0.506, 2.286, 22.092], [7.505, 3.532, 23.675], [2.254, 6.377, 20.438], [9.269, 3.692, 20.184], [9.253, 9.924, 24.084], [2.347, 8.901, 19.899], [7.513, 2.588, 19.968], [9.256, 0.871, 22.568], [2.053, 11.107, 16.599], [7.503, 7.528, 22.071], [3.949, 7.694, 19.984], [5.085, 5.977, 15.443], [3.957, 6.372, 18.515], [3.94, 9.04, 15.314], [9.118, 5.64, 16.629], [0.658, 2.453, 16.128], [1.496, 9.116, 15.426], [4.257, 9.146, 16.509], [3.84, 5.768, 14.97], [9.543, 8.861, 12.828], [9.319, 5.4, 15.351], [0.083, 0.312, 14.398], [7.475, 3.975, 18.425], [5.808, 6.653, 14.659], [7.264, 6.729, 12.735], [9.3, 8.918, 20.304], [7.433, 7.567, 16.395], [3.409, 8.95, 17.491], [8.832, 6.316, 14.564], [9.907, 4.37, 14.965], [2.625, 5.762, 15.72]]}, "run_times": ["melt and quench of 2 cells with the learned potential PET-MAD, 64 runs (164 atoms): 3,120 to 6,365 s each on 4 vCPUs (AMD EPYC, Intel Xeon).", "r²SCAN relaxation, 126 runs (164 atoms): 110 to 1,113 s each on 16 vCPUs (AMD EPYC, Intel Xeon).", "HSE06 single point, 4 runs (164 atoms): 417 to 576 s each on 16 vCPUs (AMD EPYC)."]}